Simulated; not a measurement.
{"formula": "Hf6Zn5In", "space_group": "Immm", "property": "electric field gradients and quadrupole couplings", "method": {"name": "r²SCAN", "program": "dft", "known_error": "In our tests on 74 crystals, 83 quadrupole couplings of various elements lay typically 10% from the measured ones, and within 25% four times in five, though small ones can be far off."}, "notes": ["The gradients are for atoms at rest. Vzz is the tensor's principal value of largest size. A coupling is the size of eQVzz/h, for the isotope's tabulated quadrupole moment Q (Stone, IAEA, INDC(NDS)-0833, 2021). A site's number counts its element's sites in the structure's order.", "Spin–orbit coupling is left out, which can move the gradients at and beside Hf and In. In our tests it moved some heavy elements' by next to nothing, and Bi's in Bi₂Se₃ by over half."], "structure": {"cell": {"a": 4.409, "b": 7.545, "c": 13.229}, "sites": [["Hf", "4g", 0, 0.2337, 0], ["Hf", "8l", 0, 0.2584, 0.3312], ["Zn", "2b", 0, 0.5, 0.5], ["Zn", "4i", 0, 0, 0.1731], ["Zn", "4j", 0.5, 0, 0.3367], ["In", "2c", 0.5, 0.5, 0]], "relaxed_in": "r²SCAN", "starting_structure": "a calculated one from the Alexandria database"}, "values": {"sites": {"Hf1": {"Vzz_1e21_V_per_m2": 9.73, "asymmetry": 0.08, "isotope": "177Hf", "quadrupole_coupling_size_MHz": 793, "highest_NQR_line_MHz": 170}, "Hf2": {"Vzz_1e21_V_per_m2": 10.9, "asymmetry": 0.03, "isotope": "177Hf", "quadrupole_coupling_size_MHz": 891, "highest_NQR_line_MHz": 191}, "Zn1": {"Vzz_1e21_V_per_m2": 1.34, "asymmetry": 0.62, "isotope": "67Zn", "quadrupole_coupling_size_MHz": 3.96, "highest_NQR_line_MHz": 1.12}, "Zn2": {"Vzz_1e21_V_per_m2": -1.71, "asymmetry": 0.3, "isotope": "67Zn", "quadrupole_coupling_size_MHz": 5.04, "highest_NQR_line_MHz": 1.49}, "Zn3": {"Vzz_1e21_V_per_m2": -2.49, "asymmetry": 0.27, "isotope": "67Zn", "quadrupole_coupling_size_MHz": 7.33, "highest_NQR_line_MHz": 2.17}, "In": {"Vzz_1e21_V_per_m2": -5.97, "asymmetry": 0.41, "Vzz_axis": "along b", "isotope": "115In", "quadrupole_coupling_size_MHz": 111, "highest_NQR_line_MHz": 18.3}}}, "ground_state": {"method": "r²SCAN", "program": "dft", "energy_above_hull_meV_per_atom": 53, "magnetic_order": "none"}, "notes_on_the_results": {"notes": ["By Löwdin's projections, In's p orbital along the axis of Vzz holds 0.97 electrons, and the two across it 1.00 each on average. These counts move charge from anions to cations, so they compare only between sites with like neighbours, and to about 0.03 electron. In our tests an imbalance of under 0.2 electron followed the gradient poorly.", "At Hf1, Hf2, Zn1, Zn2 and Zn3, a coarser mesh of k-points may change the gradient by up to a quarter, or by 0.04 × 10²¹ V/m² where it is small."]}, "run_times": {"this_property": ["r²SCAN single point with electric field gradients (12 atoms, 960 k-points): 42 s on 16 vCPUs (Intel Xeon).", "r²SCAN single point with electric field gradients (12 atoms, 384 k-points): 55 s on 4 vCPUs (Intel Xeon).", "r²SCAN single point (12 atoms, 384 k-points): 99 s on 4 vCPUs (Intel Xeon).", "Together these used 21 vCPU-minutes."]}}